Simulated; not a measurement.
{"formula": "SrCu6Al", "space_group": "Immm", "property": "plasma frequency and Fermi velocity", "method": {"name": "r²SCAN", "program": "The DFT code and BoltzTraP2 26.3.1", "known_error": "In our tests on 28 metals, its plasma frequencies missed the measured ones by 13% in the median and were mostly too high, most of all in the magnets Fe and FeSn, at 1.7 and 2.6 times the measured."}, "notes": ["BoltzTraP2 interpolated the bands from 2084 irreducible k-points. The sums over the Fermi surface are at 300 K, without spin–orbit coupling. The plasma frequency is Drude's, unscreened. All electrons are taken to have one mean free path λ, which isn't calculated. Correlations that make electrons heavier are left out."], "values": {"plasma_frequency_eV": 5.8, "rms_fermi_velocity_1e5_m_per_s": 7.51, "resistivity_times_mean_free_path_1e-16_ohm_m2": 11.5, "lowest_plasma_frequency_eV": 4.3, "highest_plasma_frequency_eV": 7.04, "resistivity_times_mean_free_path_along_best_axis_1e-16_ohm_m2": 8.18, "resistivity_times_mean_free_path_along_worst_axis_1e-16_ohm_m2": 19.8}, "structure": {"cell": {"a": 4.206, "b": 5.882, "c": 10.546}, "sites": [["Sr", "2a", 0, 0, 0], ["Cu", "4j", 0.5, 0, 0.369], ["Cu", "8l", 0, 0.2105, 0.3007], ["Al", "2c", 0.5, 0.5, 0]], "relaxed_in": "r²SCAN", "starting_structure": "a calculated one from the Alexandria database"}, "ground_state": {"method": "r²SCAN", "program": "dft", "energy_above_hull_meV_per_atom": 68, "magnetic_order": "none"}, "notes_on_the_results": {"notes": ["The plasma frequency is 7.04 eV along a, 5.72 along c and 4.30 along b, with a root mean square of 5.80. On their own k-mesh, these sums have 0.37 states per eV and atom at the Fermi level.", "The resistivity times λ is 8.18 × 10⁻¹⁶ Ω m² along a, 11.5 along c and 19.8 along b, with a harmonic mean of 11.5."]}, "run_times": {"this_property": ["r²SCAN single point with band energies (8 atoms, 432 k-points, bands at 112 k-points): 25 s on 4 vCPUs (Intel Xeon).", "r²SCAN single point with band energies, 7 runs (8 atoms, 432 k-points): from 12 s (bands at 298 k-points) to 21 s (bands at 766 k-points) on 16 vCPUs, summing to 1.9 min.", "BoltzTraP2, band interpolation and Boltzmann transport, 4 runs (8 atoms, 5 bands): from 9 s (112 irreducible k-points) to 33 s (2,084 irreducible k-points) on 4 vCPUs (AMD EPYC), summing to 67 s.", "Together these used 37 vCPU-minutes."]}}